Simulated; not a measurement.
{"title": "Electromigration: the electrons' wind on dissolved Nb as it jumps into a vacancy of Cu", "method": "Plane-wave PAW DFT, at 570 eV with a Fermi–Dirac smearing of 0.1 eV and no spin–orbit coupling, in a cell of 64 sites at the cold lattice. r²SCAN relaxed this named jump's ends, from shaken starts, and its path, by a nudged elastic band of five images, and searched its start and top for lower electronic states. Other routes through the crystal weren't searched here. On a spline through that band, and with no further relaxation, 9 images (half of them by symmetry) gave self-consistent Hamiltonians on 5×5×5 k-points, which the program projected on s, p and d orbitals on 2×2×2. The highest energy is that of a parabola through the top three. The wind is from our own script, and not from that program. It sets each Hamiltonian into the infinite crystal, solves for the scattered waves at the Fermi level (broadened by 0.06 eV) to all orders, fills them as a current would with one relaxation time for all, and sums their work on the atom and its yielding neighbours. Between images it interpolates the Hamiltonians by a cubic, and takes more points of that wherever the force peaks. PBEsol, RPBE and LAK take the same path, scaled to each one's own volume of the crystal, and start from the same spin state. This is a jump in the bulk, whereas atoms in a thin line mostly move along its boundaries and faces. LAK's energies aren't given.", "our tests": "From cells of 64 sites to ones of 108 or 125, r²SCAN's K changed by 1 to 11% for the own atoms of Al, Cu and Mo, by 9 µΩ·cm (over half of a value near zero) for Rh's, and by 40% for Ni in NiAl. From about 100 sites to twice as many, it changed by 7% for that jump and by 4% for one of Al in CuAl2. Twice as many images changed it by 2% or less for Mn in Cu and Nb in Al3Nb, by 3 and 12 µΩ·cm (17% and nearly all, of values near zero) for Ir in IrAl and Rh in RhSi, and by 6 to 48% for Co in Cu, Rh, Ir, W and Co2Si, whose electronic state seems to switch on the way. A band of 11 images changed it by at most 5% in five crooked jumps, and twice the broadening raised Mo's by 11%. On unrelaxed jumps in PBEsol, a rough second route through the program's own linear response gave the force at the top within about 15% in Cu and Al and 35% in Mo. The single relaxation time is untested, and matters most where electrons and holes nearly cancel.", "lab check": "This method missed its lab check. Against 14 firmly measured effective charges times resistivities, nearly all in noble or simple metals, the main method had the wrong sign in 1 (sodium, whose cold cell distorted), and erred by a factor of 1.7 on average, with a wrong sign counted as tenfold. Against 14 less certain ones it had the wrong sign in 4, and the factor was 3.3. In transition metals its sign was wrong in 3 of 4. Most measurements include the direct force, and laboratories differ severalfold. We found none for Ru, Mo, Rh, Ir, W or a compound.", "host": {"formula": "Cu", "structure": "fcc", "space group": "Fm-3m (225)", "a, b and c in r²SCAN, Å": [3.576, 3.576, 3.576]}, "jump": {"sites": "from the Cu site to another", "length, Å": 2.53, "in units of a, b and c": [0.0, 0.5, 0.5]}, "result": {"about": "K is the current's work over the whole jump, divided by the jump's length, the charge e and the current density. It's negative where the atom is pushed along the electrons' flow, towards the anode, and K over the metal's resistivity is the wind's part of this jump's effective charge Z*. The field's direct force isn't in it. An element's measured Z* combines all the jumps that carry it through the crystal, and a solute's also has the flow of vacancies around it.", "the wind's coefficient K, in µΩ·cm, for a current along the jump": {"r²SCAN": -661, "PBEsol": -664, "RPBE": -715, "LAK": -688}, "K with the Fermi level 0.05 eV lower and higher, in r²SCAN": [-624, -697], "direction": "As calculated, with the current along the jump, the wind pushes it along the electrons' flow in each method, and their range is 8% of their mean. This record's doubts may reach the sign too.", "the size of its mean force at 10 MA/cm², in r²SCAN, eV/µm": 0.66, "the highest energy over the start, with no current, eV": {"r²SCAN": 0.38, "PBEsol": 0.39, "RPBE": 0.41}, "rates": {"about": "The common logarithm of (kT/h) exp(−E/kT), per second, for this jump once the vacancy is there, with the highest energy as E. The prefactor is assumed, so it may be a power of ten or two off. In our tests, larger cells changed such barriers by up to 7%, or by up to about 2.5 powers of ten at 105 °C.", "105 °C": {"r²SCAN": 7.8, "PBEsol": 7.7, "RPBE": 7.4}, "400 °C": {"r²SCAN": 10.3, "PBEsol": 10.2, "RPBE": 10.1}}}, "along the path, in r²SCAN": {"the atom's progress along the jump at each image, Å": [0.23, 0.43, 0.68, 0.97, 1.26, 1.56, 1.85, 2.1, 2.3], "energy at each image, eV": [0.0, 0.06, 0.19, 0.33, 0.38, 0.33, 0.19, 0.06, 0.0], "K in each stretch between images, µΩ·cm": [-837, -819, -800, -784, -786, -802, -817, -834], "its nearest atoms in r²SCAN, Å": {"at the start": ["4 Cu at 2.54", "2 Cu at 2.58", "4 Cu at 2.65", "1 Cu at 2.73"], "at the top": ["4 Cu at 2.46", "4 Cu at 2.77"]}, "the whole defect's resistivity, µΩ·cm per at.%": {"by our script, with Ziman's formula, along the jump": {"at the start": 16.8, "at the middle image": 11.8}, "at the start, as a mean over directions": {"by that formula": 17.4, "by the program's own solver, in r²SCAN": 17.1}}}, "doubts": ["Some of these results are doubtful; see the notes after them."], "series": ["The electrons' wind on dissolved Nb in conductors for wiring", "The electrons' wind on atoms that jump 2.53 Å into a vacancy of Cu"], "structures, in r²SCAN": {"crystal": {"primitive vectors, Å": [[0.0, 1.7879, 1.7879], [1.7879, 0.0, 1.7879], [1.7879, 1.7879, 0.0]], "atoms, Å": ["Cu 0 0 0"], "supercell, in primitive vectors": [[4, 0, 0], [0, 4, 0], [0, 0, 4]]}, "the jump's two sites, Å": [[0.0, 0.0, 0.0], [0.0, 1.7879, 1.7879]], "the atom and its nearest at the start, from its first site": ["Nb 0 0.162 0.162", "Cu 1.893 1.842 -0.001", "Cu -1.892 1.843 -0.001", "Cu 1.892 -0.002 1.843", "Cu -1.893 -0.002 1.844", "Cu 0 1.835 -1.805", "Cu 0 -1.805 1.836", "Cu -1.794 0.016 -1.786", "Cu 1.794 0.014 -1.787", "Cu 1.793 -1.787 0.015", "Cu -1.794 -1.787 0.015", "Cu -0.001 -1.767 -1.767", "Cu -0.001 0.033 3.508", "Cu 0 3.509 0.031", "Cu -3.598 -0.001 -0.002", "Cu 3.598 -0.003 -0.003", "Cu 0 0.01 -3.567", "Cu 0 -3.568 0.011"], "the atom and its nearest at the top, from its first site": ["Nb 0 0.894 0.894", "Cu 2.03 1.87 -0.083", "Cu 2.029 -0.082 1.872", "Cu -2.03 -0.082 1.871", "Cu -2.029 1.87 -0.084", "Cu 0.001 1.787 -1.731", "Cu -0.002 0.001 3.518", "Cu 0.001 -1.732 1.791", "Cu -0.001 3.52 -0.003", "Cu -1.733 -1.707 0.037", "Cu -1.733 0.036 -1.707", "Cu 1.733 3.495 1.751", "Cu 1.733 1.752 3.495", "Cu -1.734 1.752 3.496", "Cu -1.734 3.496 1.751", "Cu 1.734 0.036 -1.708", "Cu 1.734 -1.708 0.037", "Cu 0 -1.748 -1.748", "Cu 0 3.536 3.536"]}, "notes_on_the_results": {"doubts": ["Even the cell's outer half moves by 0.06 Å (rms), so the strain fills the cell. "]}, "run_times": ["r²SCAN relaxation of the perfect crystal (1 atoms): 4 s on 8 vCPUs (AMD EPYC).", "r²SCAN relaxations and nudged elastic band in the DFT code (63 atoms): 1,946 s on 16 vCPUs (AMD EPYC).", "r²SCAN single points along a jump, with their models in local orbitals, in the DFT code (63 atoms): 1,059 s on 16 vCPUs (Intel Xeon).", "PBEsol stresses of the perfect crystal, for its volume, in the DFT code (1 atoms): 5 s on 8 vCPUs (AMD EPYC).", "PBEsol single points along a jump, with their models in local orbitals, in the DFT code (63 atoms): 896 s on 16 vCPUs (Intel Xeon).", "RPBE stresses of the perfect crystal, for its volume, in the DFT code (1 atoms): 6 s on 8 vCPUs (AMD EPYC).", "RPBE single points along a jump, with their models in local orbitals, in the DFT code (63 atoms): 607 s on 16 vCPUs (Intel Xeon 6975P-C).", "LAK stresses of the perfect crystal, for its volume, in the DFT code (1 atoms): 6 s on 8 vCPUs (AMD EPYC).", "LAK single points along a jump, with their models in local orbitals, in the DFT code (63 atoms): 1,502 s on 16 vCPUs (Intel Xeon Platinum 8259CL).", "r²SCAN residual resistivity in the DFT code (63 atoms): 122 s on 16 vCPUs (AMD EPYC)."]}